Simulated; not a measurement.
{"formula": "Ca4Al2Si2O11", "space_group": "C2", "property": "relaxed structure and formation energy", "method": {"name": "r²SCAN", "program": "dft", "known_error": "On oxides and halides in our tests, it missed measured formation enthalpies by 0.07 eV per atom and volumes by 1% on average. Its competing phases and elements may have used one too. Put on one zero, their energies agreed within 0.13 meV per atom in nine of ten, but about one magnetic run in fifty ended in another state."}, "notes": ["A learned potential took the relaxation's first steps, and DFT finished it. No distortion of lower symmetry was looked for, except any that an order of spins or orbitals brings, so the crystal may be unstable against one.", "The hull is built from a list of measured and predicted phases of these elements, in the same method. Most of those were relaxed by a learned potential and then loosely by DFT, which in a few left the potential's cell as it was.", "A label such as Ca1 counts that element's sites, in the structure's order.", "The formation energy is relative to fcc Ca, fcc Al, diamond Si and O₂ molecules.", "The gap in r²SCAN is typically 20 to 30% too narrow, by our tests."], "values": {"formation_energy_eV_per_atom": -3.29, "energy_above_hull_meV_per_atom": 34, "cohesive_energy_eV_per_atom": 6.24, "band_gap_eV": 5.57, "gap_is_direct": false, "least_direct_gap_eV": 5.58, "density_g_per_cm3": 3.62, "volume_Å3_per_atom": 10.78, "magnetic_order": "none", "dimensions_of_bonding": 3, "is_polar": true, "nearest_neighbours_Å": {"Si–O": 1.58, "Al–O": 1.84, "Ca–O": 2.25}, "neighbours": {"Ca1": "12 O at 2.39 to 2.93 Å and 2 Si at 2.92 Å [CaO₁₂ cuboctahedron]", "Ca2": "10 O (8 at 2.49 to 2.61 and 2 at 3.17 Å) and 2 Si at 3.09 Å [2 more O at 3.52 Å]", "Ca3": "10 O at 2.25 to 2.86 Å", "Al": "6 O at 1.84 to 1.98 Å [AlO₆ octahedron, angles 84 to 94°]", "Si": "4 O (1 at 1.58, 2 at 1.64 and 1 at 1.65 Å) [SiO₄ tetrahedron, angles 104 to 118°]", "O1 and O5": "2 Al at 1.84 to 1.86 Å (163 to 172° apart) and 4 Ca (3 at 2.37 to 2.53 and 1 at 2.78 to 2.87 Å)", "O2 and O6": "1 Si at 1.64 to 1.65 Å, 1 Al at 1.95 to 1.98 Å (Si–O–Al 165 to 167°) and 4 Ca at 2.45 to 2.84 Å", "O3": "1 Si at 1.64 Å, 1 Al at 1.98 Å (Si–O–Al 151°) and 4 Ca (2 at 2.50 to 2.53 and 2 at 2.86 to 2.93 Å)", "O4": "1 Si at 1.58 Å and 3 Ca (1 at 2.25, 1 at 2.49 and 1 at 3.17 Å)"}, "shortest_distances_of_other_pairs_Å": {"Ca–Al": 2.94, "Al–Si": 3.51, "Ca–Ca": 3.54, "Al–Al": 3.65}, "lowest_mixture_of_other_formulas": [{"formula": "Ca2Al2SiO7", "space_group": "P2_1", "share_of_atoms": 0.632, "formation_energy_eV_per_atom": -3.322, "structure_is_from": "the Materials Project"}, {"formula": "Ca2SiO4", "space_group": "Pnma", "share_of_atoms": 0.368, "formation_energy_eV_per_atom": -3.327, "structure_is_from": "the Materials Project"}], "energy_above_that_mixture_meV_per_atom": 34}, "structure": {"cell": {"a": 9.146, "b": 5.206, "c": 9.125, "beta": 109.52}, "sites": [["Ca", "2a", 0, 0, 0], ["Ca", "2b", 0, 0.5685, 0.5], ["Ca", "4c", 0.2382, 0.5061, 0.2215], ["Al", "4c", 0.1277, 0.507, 0.8793], ["Si", "4c", 0.1095, 0.0157, 0.3389], ["O", "2a", 0, 0.5334, 0], ["O", "4c", 0.0163, 0.7931, 0.7535], ["O", "4c", 0.0203, 0.2893, 0.2812], ["O", "4c", 0.1662, 0.9541, 0.5193], ["O", "4c", 0.2249, 0.2251, 0.9906], ["O", "4c", 0.2483, 0.9957, 0.2622]], "relaxed_in": "r²SCAN", "before_relaxation": {"source": "a calculated one from the Materials Cloud three-dimensional crystals database, as copied in the data set Massive Atomic Diversity", "space_group": "C2", "cell": {"a": 9.156, "b": 5.199, "c": 9.107, "beta": 109.58}, "sites": [["Ca", "2a", 0, 0, 0], ["Ca", "2b", 0, 0.5741, 0.5], ["Ca", "4c", 0.2376, 0.5071, 0.2205], ["Al", "4c", 0.1275, 0.5084, 0.8783], ["Si", "4c", 0.1096, 0.0185, 0.3401], ["O", "2a", 0, 0.5394, 0], ["O", "4c", 0.0194, 0.7985, 0.7548], ["O", "4c", 0.0224, 0.2967, 0.2837], ["O", "4c", 0.1658, 0.95, 0.5214], ["O", "4c", 0.2217, 0.2228, 0.9899], ["O", "4c", 0.2486, 0.9942, 0.2626]]}}, "notes_on_the_results": {"notes": ["Through its 12 O, Ca1 shares faces with 6 Ca, 6 Al and 2 Si, and corners with 12 Ca. Through its 10 O, Ca2 shares faces with 4 Ca and 2 Al, edges with 2 Ca and 4 Si, and corners with 10 Ca and 2 Si. Through its 10 O, Ca3 shares faces with 5 Ca and 4 Al, edges with 1 Ca and 3 Si, and corners with 9 Ca and 1 Si. Through its 6 O, Al shares faces with 8 Ca, and corners with 3 Al (Al–O–Al 163 to 172°) and 3 Si. Through its 4 O, Si shares a face with 1 Ca, edges with 5 Ca, and corners with 2 Ca and 3 Al.", "No other structure of this formula was found to lie lower.", "No moments survive from a start with parallel spins.", "The band gap is indirect, from a point near k = (0, 0.06, 0.5) to Γ. The least direct gap lies at Γ. Here k is in the reciprocal axes of the conventional cell."]}, "run_times": {"relaxation_and_ground_state": ["The learned potential PET-MAD, first guess at the structure, which DFT may not use (19 atoms): 13 s on 4 vCPUs (AMD EPYC).", "r²SCAN single point (19 atoms, 64 k-points, spin-polarised): 32 s on 4 vCPUs (Intel Xeon).", "r²SCAN single point (19 atoms, 192 k-points): 13 s on 16 vCPUs (AMD EPYC).", "r²SCAN relaxation (19 atoms, 64 k-points, 4 steps): 9 s on 16 vCPUs (AMD EPYC).", "r²SCAN single point with band energies (19 atoms, 64 k-points, bands at 78 k-points): 12 s on 16 vCPUs (AMD EPYC).", "r²SCAN single point with band energies, 2 runs (19 atoms, 64 k-points): 17 s (bands at 16 k-points) and 31 s (bands at 15 k-points) on 4 vCPUs.", "Together these used 15 vCPU-minutes."]}}